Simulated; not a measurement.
{"formula": "BaSr3Ti4O12", "space_group": "P4/mmm", "property": "point defect", "of": {"defect": "O vacancy", "site": ["O", "2h", 0.5, 0.5, 0.2522]}, "method": {"name": "DD-RSH-CAM supercell at one k-point, with the atoms held where r²SCAN left them after a search in PBEsol, and corrected for its size", "program": "VASP 6.6.1, with our DFT code for the band gap and the permittivities, and pydefect 0.10.1 for the correction", "known_error": "Seven anion vacancies' levels were 0.2 eV from measured ones on average."}, "notes": ["A shallow level's depth isn't the hybrid's own, since the model takes its mass and permittivity from the study in r²SCAN.", "The remaining notes are on the crystal's structure and ground state.", "The gap in r²SCAN is typically 20 to 30% too narrow, by our tests."], "caution": "Some of these results are doubtful; see the notes after them.", "structure": {"cell": {"a": 3.929, "c": 15.716}, "sites": [["Ba", "1a", 0, 0, 0], ["Sr", "1b", 0, 0, 0.5], ["Sr", "2g", 0, 0, 0.2524], ["Ti", "2h", 0.5, 0.5, 0.1288], ["Ti", "2h", 0.5, 0.5, 0.3762], ["O", "1c", 0.5, 0.5, 0], ["O", "1d", 0.5, 0.5, 0.5], ["O", "2h", 0.5, 0.5, 0.2522], ["O", "4i", 0, 0.5, 0.1305], ["O", "4i", 0, 0.5, 0.3762]], "relaxed_in": "r²SCAN", "starting_structure": "a calculated one from the Materials Project"}, "values": {"host_band_gap_eV": 4.2, "stable_charges": [2, 1, 0], "further_charges_may_be_stable": true, "transition_levels": [{"charges": "+2/+1", "above_valence_band_eV": 4.2, "below_conduction_band_eV": 0.0, "kind": "shallow donor"}, {"charges": "+1/0", "above_valence_band_eV": 4.2, "below_conduction_band_eV": 0.0, "kind": "shallow donor"}]}, "ground_state": {"method": "r²SCAN", "program": "our DFT code", "energy_above_hull_meV_per_atom": 4, "magnetic_order": "none"}, "notes_on_the_results": {"notes": ["By its imaginary polar vibration the perfect crystal would distort at 0 K, and these numbers are for the undistorted form.", "Charges from +2 to 0 were calculated, in a supercell of 100 atoms whose images lie 8.8 Å apart. There, at one mean-value k-point, away from Γ, VASP relaxed eight defect structures with PBEsol, and then, with r²SCAN, the best at each charge that the defect held. A relaxation stops, often at its first step in the second functional, once it is predicted to gain under 4 meV more in the first or 8 meV in the second, and that gain is counted. One that runs out of steps may have up to 50 meV left. The size correction (after Kumagai and Oba) uses a static permittivity taken as over 200. In our DFT code's perturbation theory with r²SCAN a polar vibration is imaginary, at 133i cm⁻¹, so the crystal has no static permittivity of its own, and that vibration is taken as real and very soft. Of three sites it is on the one that is lowest at a charge of +2, by 0.07 and 0.38 eV in PBEsol. Its other charges were started only there, and on another site its levels may differ. Of the five sites that O has, only three were calculated.", "VASP then ran DD-RSH-CAM on two of the defect's structures and on the perfect cell, with the atoms held. Those are the states that were stable in r²SCAN or might become so, and the hybrid hasn't tested any other charge. The valence-band top is the perfect cell's highest level, moved by r²SCAN's step from its k-point to the true top, and the gap of 4.2 eV is DD-RSH-CAM's by our DFT code. DD-RSH-CAM's share of exact exchange falls from 100% at short range to 17% at long range, which is the inverse of the crystal's electronic permittivity, and is half way between at 0.3 Å. Where a band edge is made of d levels whose shell isn't full, DD-RSH-CAM's gap can be far too wide: by 1 to 3 eV in the monoxides from MnO to NiO (Liu et al., 2020, J. Phys.: Condens. Matter 32, 015502). In our tests it is 0.7 eV too wide in TiO₂, whose shell is empty, and in LiCoO₂, whose cobalt has no moment, it is 6.5 eV where HSE06 gives 4.2.", "As the Fermi level rises through the gap, the defect's charge goes from +2 to +1, then 0. (+2/+1) is shallow: no deeper state of its electron was found, and a hydrogen-like model with a calculated band mass of 0.84 free-electron masses binds it by under 0.01 eV. (+1/0) is shallow: no deeper state of its electron was found, and a hydrogen-like model with a calculated band mass of 0.84 free-electron masses binds it by under 0.01 eV. No negative state was found to be stable in the gap.", "Counting from the valence-band top, the study from r²SCAN's energies, in HSE06's gap of 3.3 eV, has (+2/+1) shallow, under 0.01 eV from the conduction-band bottom by a hydrogen-like model; (+1/0) shallow, under 0.01 eV from the conduction-band bottom by a hydrogen-like model.", "At a charge of +2, its 2 nearest Ti (at first 1.94 Å away) move about 0.15 Å outwards.", "In DD-RSH-CAM some of the charge is in a band at a charge of +1, so that state is left out.", "At a charge of +2, DD-RSH-CAM leaves a force of 0.8 eV/Å, net of any in the perfect cell, on an atom, so that state might gain up to some tenths of an eV by relaxing.", "No run was made at a negative charge, since the search stops where PBEsol shows no level of the defect's own for more electrons, so such a state isn't ruled out.", "These further numbers aren't settled. A state at a charge of +1 isn't counted, since some of the charge is in a band. If it is counted, then by DD-RSH-CAM's own states, at +2 and +1, (+2/+1) lies 0.16 eV below the conduction-band bottom. The energy of so spread an electron depends on the cell. At its one k-point, the perfect crystal's lowest empty level lies 0.15 eV above the conduction-band bottom, and the electron gains up to 0.29 eV by exchange with itself."]}, "run_times": {"this_property": ["Our DFT code, r²SCAN DFPT permittivity and Born charges with their ground state (20 atoms, 64 k-points, further k-points of its own for the field's response): 22 s on 16 vCPUs (AMD EPYC).", "Our DFT code, RPA@r²SCAN dielectric matrix at one q-point with its ground state (20 atoms, 4 k-points, 1,012 empty bands, 150 eV screening cutoff): 32 s on 16 vCPUs (AMD EPYC).", "Our DFT code, DD-RSH-CAM single point (20 atoms, 36 k-points): 50 s on 16 vCPUs (AMD EPYC).", "Our DFT code, DD-RSH-CAM's screened stand-in single point with band energies (20 atoms, 36 k-points, bands at 1 k-point): 64 s on 16 vCPUs (AMD EPYC).", "Our DFT code, r²SCAN single point (20 atoms, 32 k-points): 9 s on 4 vCPUs (AMD EPYC).", "Our DFT code, HSE06 single point with band energies (20 atoms, 36 k-points, bands at 1 k-point): 37 s on 16 vCPUs (AMD EPYC).", "Our DFT code, r²SCAN single point with band energies (20 atoms, 98 k-points, bands at 4 k-points): 14 s on 4 vCPUs (AMD EPYC).", "Our DFT code, r²SCAN DFPT Γ-point phonons, permittivity and Born charges with their ground state (20 atoms, 64 k-points, further k-points of its own for the field's response): 61 s on 16 vCPUs (AMD EPYC).", "pydefect, finite-size charge corrections, 8 runs: 2 to 4 s each on 4 vCPUs, summing to 23 s.", "Its runs, timed or not, include those on the perfect crystal, and the semilocal search for the defect's structures."]}}